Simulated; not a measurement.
{"formula": "CsAg2TcBr8", "space_group": "P-1", "property": "magnetic ground state among collinear orders", "method": {"name": "r²SCAN+rVV10", "program": "dft", "known_error": "On oxides and halides that come out as metals without a U in our tests, it told rightly whether a magnet has a net moment or is an antiferromagnet in 25 of 44, and gave moments to 32 of 38 that have no magnetic order. Its competing phases and elements may have used any of our builds. Put on one zero, their energies agreed within 0.13 meV per atom in nine of ten, but about one magnetic run in fifty ended in another state."}, "notes": ["The moments are spins alone, and a site's is that within a sphere whose radius is about 0.4 of its atom's shortest bond. That holds only a third to three quarters of a 4d or 5d ion's spin.", "A label such as Br4 counts that element's sites, in the structure's order.", "Without a U, r²SCAN+rVV10 can turn an insulating oxide or halide with moments into a metal.", "r²SCAN+rVV10 can give a metal moments that are too large, or that the real one lacks, and can choose the wrong order."], "caution": "Some of these results are doubtful; see the notes after them.", "structure": {"cell": {"a": 6.581, "b": 6.871, "c": 8.736, "alpha": 74, "beta": 82.91, "gamma": 88.48}, "sites": [["Cs", "1a", 0, 0, 0], ["Ag", "2i", 0.4518, 0.4947, 0.2189], ["Tc", "1g", 0, 0.5, 0.5], ["Br", "2i", 0.1045, 0.5315, 0.7621], ["Br", "2i", 0.2588, 0.7696, 0.3522], ["Br", "2i", 0.2604, 0.2273, 0.4943], ["Br", "2i", 0.4878, 0.2168, 0.0628]], "relaxed_in": "r²SCAN+rVV10", "starting_structure": "a calculated one from the Alexandria database"}, "values": {"magnetic_order": "antiferromagnetic", "kind_of_order_is_decided_in_this_method": true, "net_moment_μB_per_formula_unit": 0.0, "site_moments_μB": {"Ag": [0.15, -0.15], "Tc": [2.17, -2.17], "Br4": [0.16, -0.16]}, "list_of_orders": [{"order": "the ground state's order (spins opposed in all of the Tc–Tc pairs at 6.58 Å, none at 6.87 Å and all at 8.74 Å)", "energy_meV_per_magnetic_atom": -12.7}, {"order": "spins opposed in all of the Tc–Tc pairs at 6.58 Å, all at 6.87 Å and all at 8.74 Å", "energy_meV_per_magnetic_atom": -10.6}, {"order": "spins opposed in all of the Tc–Tc pairs at 6.58 Å, all at 6.87 Å and none at 8.74 Å", "energy_meV_per_magnetic_atom": -10.3}, {"order": "spins opposed in all of the Tc–Tc pairs at 6.58 Å, none at 6.87 Å and none at 8.74 Å", "energy_meV_per_magnetic_atom": -3.3}, {"order": "parallel spins", "energy_meV_per_magnetic_atom": 0}]}, "ground_state": {"method": "r²SCAN+rVV10", "program": "dft", "energy_above_hull_meV_per_atom": 53}, "notes_on_the_results": {"notes": ["By their coarse meshes of k-points, the list's energies can be several meV off.", "Spins are opposed in all of the Tc–Tc pairs at 6.58 Å and in none at 6.87 Å. The spins form alternating (101) layers, 5.5 Å apart. With its spins parallel, the net moment is 3.95 μB per formula unit, which counts the spin outside the spheres too.", "This is the lowest state found from 23 collinear starts. The list's distances and energies, per Tc, are from rougher runs with fewer k-points, on the structure relaxed from parallel spins. With the full k-points, and relaxed only where that promised a gain, this state lies 13.1 meV per Tc below parallel spins. Relaxing this order promised next to no gain, so its structure is the one to which the parallel start relaxed. The list leaves out further states, from −0.5 up.", "The ground state's Fermi level lies about 0.3 eV below a gap of about 0.7 eV, with 2 holes between them for every 24 atoms."]}}